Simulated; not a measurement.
{"formula": "Rh2Pt", "space_group": "Immm", "property": "band gap", "method": {"name": "HSE06, without phonons or spin–orbit coupling", "program": "dft", "known_error": "In our tests HSE06 closed several narrow gaps, of up to 0.3 eV, and an optical one of 0.75 eV. A zero can also be false where the real crystal has a lower symmetry."}, "values": {"band_gap_eV": 0.0, "band_gap_with_spin_orbit_eV": null}, "structure": {"cell": {"a": 2.72, "b": 3.844, "c": 8.168}, "sites": [["Rh", "4i", 0, 0, 0.3315], ["Pt", "2a", 0, 0, 0]], "relaxed_in": "r²SCAN", "starting_structure": "a calculated one from the Alexandria database"}, "ground_state": {"method": "r²SCAN", "program": "dft", "energy_above_hull_meV_per_atom": 2, "band_gap_eV": 0.0, "band_gap_with_spin_orbit_eV": 0.0, "magnetic_order": "none"}, "notes_on_the_results": {"notes": ["HSE06 with spin–orbit coupling wasn't run, since so plain a metal would have no gap with it either."]}, "run_times": {"this_property": ["HSE06 single point with band energies (3 atoms, 384 k-points, bands at 11 k-points): 8 s on 16 vCPUs (AMD EPYC)."]}}